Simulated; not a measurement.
{"material": "amorphous La₇₄Al₁₅Zr₆Hf₅ oxide", "nominal_atomic_percent": {"Al": 5.87, "Hf": 1.96, "La": 28.96, "O": 60.86, "Zr": 2.35}, "how_its_cells_were_made": "The learned potential PET-MAD-S 1.6 cooled 6 melts of about 99 atoms (starting temperature 3500 to 4400 K) at 76 to 97 K/ps, with its pressure corrected to DFT's, to 45% of their starting temperature, and then to 300 K in a few ps. VASP, in r²SCAN+rVV10 without spin, then relaxed each glass's atoms and volume at 0 K. Springs kept the hot anions from pairing. So fast a quench leaves more disorder than a real glass has, and the composition may really crystallise or unmix.", "cell": "Number 3 of 6. One cell's values scatter about the glass's.", "atoms_in_the_cell": {"Al": 6, "Hf": 2, "La": 28, "O": 59, "Zr": 2}, "structure": {"method": "A learned potential's quench, last relaxed in r²SCAN+rVV10 by our DFT code.", "cubic_cell_side_angstrom": 11.538, "positions_angstrom": {"Al": [[2.27, 4.98, 7.0], [3.28, 7.04, 8.68], [10.67, 9.57, 7.88], [9.76, 10.91, 2.96], [6.16, 2.8, 3.93], [7.4, 8.98, 3.99]], "Hf": [[11.49, 6.19, 8.39], [2.0, 8.35, 6.01]], "La": [[2.17, 10.44, 9.17], [6.08, 8.67, 11.06], [7.97, 0.14, 5.62], [2.67, 7.64, 0.16], [8.83, 3.3, 10.83], [8.63, 0.06, 9.25], [2.02, 2.75, 9.81], [5.14, 5.46, 5.6], [11.36, 0.65, 0.53], [7.74, 3.46, 7.26], [2.17, 2.41, 3.67], [4.54, 1.44, 6.93], [5.6, 9.32, 7.14], [10.38, 8.44, 11.4], [1.09, 5.74, 4.14], [0.21, 4.96, 0.61], [8.27, 6.75, 8.98], [11.02, 2.77, 7.2], [4.19, 4.7, 1.75], [7.38, 0.69, 1.38], [0.83, 0.01, 5.79], [9.85, 3.21, 3.57], [5.2, 0.73, 10.29], [0.83, 9.28, 2.85], [4.49, 11.22, 3.78], [7.65, 5.83, 1.92], [9.23, 6.91, 5.56], [5.17, 4.67, 9.98]], "O": [[2.89, 4.53, 11.29], [7.43, 4.64, 9.34], [9.28, 0.99, 11.28], [4.85, 0.15, 1.3], [4.48, 7.02, 9.94], [4.87, 7.43, 1.17], [5.43, 6.03, 3.42], [3.73, 5.55, 7.79], [6.97, 1.04, 7.76], [5.59, 11.17, 5.79], [10.57, 6.15, 10.16], [8.19, 7.51, 3.51], [1.26, 1.12, 8.05], [6.97, 8.67, 8.83], [0.47, 7.89, 4.68], [1.12, 4.34, 8.18], [9.05, 2.34, 5.73], [10.29, 7.82, 7.75], [9.71, 1.05, 2.45], [3.35, 8.45, 7.64], [8.11, 10.42, 3.26], [7.66, 9.13, 5.73], [4.32, 2.66, 9.05], [9.81, 10.91, 7.14], [9.35, 2.33, 8.72], [5.66, 9.09, 3.72], [10.9, 10.63, 4.22], [9.55, 4.49, 1.27], [7.46, 3.8, 3.28], [2.35, 9.91, 4.86], [6.05, 4.89, 0.53], [0.82, 9.58, 7.28], [2.63, 0.74, 10.82], [3.49, 7.28, 5.04], [10.42, 10.08, 1.56], [3.18, 9.34, 2.22], [2.65, 4.28, 5.47], [1.67, 7.1, 9.44], [6.75, 2.19, 11.2], [4.52, 2.97, 3.26], [7.2, 5.95, 6.64], [0.73, 3.93, 2.62], [2.67, 6.46, 2.43], [8.15, 7.44, 11.35], [1.29, 9.91, 0.07], [3.86, 9.73, 10.88], [0.35, 7.34, 1.2], [4.27, 11.11, 8.35], [10.58, 9.98, 9.6], [3.04, 0.97, 5.22], [1.29, 6.44, 6.71], [0.04, 2.83, 11.1], [6.57, 1.12, 3.69], [0.27, 2.22, 5.03], [6.99, 10.84, 10.96], [10.35, 5.3, 4.47], [1.78, 0.37, 2.23], [10.01, 5.1, 7.53], [5.89, 3.18, 5.69]], "Zr": [[3.01, 10.95, 0.84], [4.28, 7.71, 3.09]]}}, "density": {"method": "The volume that VASP's r²SCAN+rVV10 gave after the learned potential's quench.", "known_error": "It was 4% from the measured density (root mean square) in 45 oxide glasses and dense films.", "g_per_cm3": 5.98}, "thermal_conductivity": {"method": "Calculated by the harmonic theory of Allen and Feldman, in r²SCAN+rVV10 without spin, by our plane-wave PAW DFT code. That relaxed the cell's atoms again at its volume, to 0.003 eV/Å, and found its force constants by perturbation theory, at 500 eV and Γ. They were interpolated to 4×4×4 wavevectors, with the long-ranged forces of the Born charges. A mode's diffusivity sums its couplings to the others by the heat flux, and we gave that sum's delta function a Gaussian's standard deviation of 0.89 meV, which is four spacings of the lower half of the modes. The modes have Bose–Einstein statistics, and the structure is frozen at every temperature. Anharmonicity, the long free paths of sound waves, any electrons' heat and a film's interfaces are left out.", "known_error": "It usually reads low, and it failed its check on films. For about 55 bulk oxide glasses at room temperature, it gave a median 0.8 of the measured value, and 0.65 to 1.1 for eight in ten. About a quarter of those were measured as diffusivities, which we multiplied by our own heat capacities. For 19 oxide and nitride films the median was 0.8 too, but that range was 0.5 to 1.6, and it predicted the changes between one laboratory's films no better than assuming none. In–Zn and In–Ga–Zn oxides read 0.45 to 0.75, and no oxide of Hf or Zr could be checked. Other temperatures are nearly unchecked, and the cold values can be much lower still, as Si₃N₄'s was at 100 K.", "at_300_k_w_per_m_k": 0.734, "along_x_y_and_z_at_300_k_w_per_m_k": [0.707, 0.697, 0.799], "by_temperature_w_per_m_k": {"100 K": 0.427, "150 K": 0.559, "200 K": 0.643, "250 K": 0.698, "300 K": 0.734, "400 K": 0.777, "500 K": 0.8, "600 K": 0.813}}, "dielectric_response": {"method": "Perturbation theory in r²SCAN+rVV10 by our DFT code, on a shifted 2×2×2 mesh, with the ions' part from the harmonic modes at Γ. One soft mode can dominate that part in a cell.", "known_error": "These weren't themselves checked against measurements. In 356 oxide cells both constants were a median 2% above those of a method in VASP, whose static constant erred by about 25% against measured oxides. That one was 1.6 to 1.8 times too high for five of nine films with much La or Zr, and only 0.4 to 0.6 of the four highest measured constants, those of Nb₂O₅, SrTa₂O₆, LaLuO₃ and a bismuth borate.", "electronic_dielectric_constant": 4.08, "static_dielectric_constant": 25.4, "mean_born_charges_e": {"Al": 2.65, "Hf": 4.85, "La": 4.07, "O": -2.53, "Zr": 4.95}}, "run_times": ["r²SCAN+rVV10 relaxation, perturbation theory with a field and Allen–Feldman sums in our DFT code (97 atoms): 524 s on 16 vCPUs (AMD EPYC)."]}